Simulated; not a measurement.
{"formula": "YH2", "space_group": "Fm-3m", "property": "relaxed structure and ground state", "method": {"name": "vdW-DF3-opt2", "program": "VASP 6.6.1", "in_general": "The crystal is relaxed with density functional theory in VASP, a plane-wave PAW code, using vdW-DF3-opt2, a nonlocal van der Waals functional, with spin. DFT starts from a learned potential's guess (PET-MAD or PET-OMat) where that lies near the starting structure, and from the starting structure too where the guess goes far. A few collinear magnetic orders are tried wherever a moment survives, and the relaxation keeps the starting symmetry unless such an order lowers it. All this is at 0 K, for perfectly ordered crystals, without zero-point energy, spin–orbit coupling or a Hubbard U. VASP gives the energies, forces and stresses, and our own optimiser moves the atoms and the cell, with the stress corrected for the finite cutoff."}, "values": {"volume_Å3_per_atom": 11.58, "density_g_per_cm3": 4.34, "formation_energy_eV_per_atom": -0.788, "band_gap_eV": 0.0, "magnetic_order": "none"}, "structure": {"cell": {"a": 5.18}, "sites": [["Y", "4a", 0, 0, 0], ["H", "8c", 0.25, 0.25, 0.25]], "relaxed_in": "vdW-DF3-opt2", "starting_structure": "a measured one from the Crystallography Open Database", "before_relaxation": {"space_group": "Fm-3m", "cell": {"a": 5.199}, "sites": [["Y", "4a", 0, 0, 0], ["H", "8c", 0.25, 0.25, 0.25]]}}, "measured": ["Measured at an unlisted temperature: a = 5.199 Å (Wyckoff, Crystal Structures, volume 1, 1963; COD 9009050). The relaxed volume is 1.1% smaller."], "notes_on_the_results": {"notes": ["Relaxed YH₂: space group Fm-3m, 3 atoms in the primitive cell, 11.58 Å³ per atom, 4.34 g/cm³", "Neighbours: Y has 8 H at 2.24 Å and 12 Y at 3.66 Å [YH₈ cube]. H has 4 Y at 2.24 Å.", "Formation energy: −0.788 eV per atom, from hcp Y (space group P6_3/mmc) and H₂ molecules.", "Magnetism: no moments. No lower state came from starting with parallel spins.", "Band gap (vdW-DF3-opt2): none, so it is a metal. The density of states at the Fermi level, averaged over about 0.1 eV, is 0.23 per eV per atom."]}, "run_times": {"this_calculation": ["The learned potential PET-MAD, first guess at the structure, which DFT may not use (3 atoms): 15 s on 4 vCPUs (Intel Xeon).", "VASP, vdW-DF3-opt2 single point, 3 runs (3 atoms, light settings): from 12 s (9×9×9 k-mesh) to 21 s (9×9×9 k-mesh, spin-polarised) on 16 vCPUs, summing to 46 s.", "The learned potential PET-OMat, finite-difference Hessian to precondition DFT's relaxation, 2 runs (3 atoms): 10 to 11 s each on 4 vCPUs (Intel Xeon).", "VASP, vdW-DF3-opt2 relaxation, 2 runs (3 atoms): 83 s (8×8×8 k-mesh, 3 steps) and 6.1 min (15×15×15 k-mesh, 5 steps) on 16 vCPUs.", "VASP, vdW-DF3-opt2 single point with band energies (3 atoms, 11×11×11 k-mesh, bands at 108 k-points): 34 s on 16 vCPUs (Intel Xeon).", "Together these used 2.4 vCPU-hours."]}}